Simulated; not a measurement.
{"what": "The passage of one Sc atom through monolayer 1H-WSe₂ with two Se vacancies, one in each face and as close as they can be.", "series": ["Metals through monolayer 1H-WSe₂ with two Se vacancies, one in each face and as close as they can be (the metal changes)", "Sc through openings in monolayer 1H-WSe₂ (the opening changes)", "Sc through sheets with two chalcogen vacancies, one in each face and as close as they can be (the sheet changes)"], "method": "Plane-wave PAW DFT in our DFT code, with a smooth cutoff about 450 eV, Gaussian smearing of 0.01 eV, a dipole correction and a search for lower electronic states at each minimum and top. Structures, and every value that names no other method, are from r²SCAN+rVV10 on Γ alone, at its own lattice constant. The values of HSE06+rVV10, rev-vdW-DF2, RPBE are single points at those structures, and not their own minima or saddles. HSE06's rVV10 has our DFT code's own fitted damping. RPBE has no dispersion. Each value under energies includes the change that r²SCAN+rVV10 gave on a Γ-centred 3×3 k-mesh. The periodic cell is neutral, with one guest, and the sheet free-standing, with no substrate, metal film or field. Energies are static, with no zero-point or thermal terms, and with collinear spin and no spin–orbit coupling.", "search": "The learned potential PET-MAD-S 1.6 proposed the structures: it dropped the atom on up to ten spots of each face (or of one, where they're alike) and put it at 16 random places in the sheet, all within 2.5 Å of the defect's middle, and relaxed 10 ways through, of which 2 had their minima relaxed in DFT. The minima and tops given here were then relaxed in r²SCAN+rVV10, with every atom free and the cell fixed, the tops by a climbing elastic band. The atom was also dropped into the widest channel in r²SCAN+rVV10 itself. The path is the lowest over all those hops, which may be joined through copies by symmetry. Hops that looked far lower than the highest weren't climbed. No path was tried on which the atom stays behind in place of one of the sheet's, so a lower route may exist.", "lab_check": "The barriers are unchecked, as we found no measured one for a metal's passage through a known opening. Against related measurements, mostly on supported sheets or bulk crystals, r²SCAN+rVV10 missed two of our marks. Taking a top under the free atom's energy plus 0.3 eV as passable, it gave 4 of 5 reported outcomes (3 of them inferred with DFT's help), but not the only one that was blocked, Au at bilayer silica. For K on graphene it gave a binding 46% (0.46 eV) stronger, and a height just over 7% lower, than those on graphite, against marks of 25% and 7%. It met our marks on 6 bond lengths in graphene's holes (1.2% off on average; 4 are EXAFS fits of N-doped carbon powders) and on adatoms' sites and magnetism (5 of 6 right, but not Co's site).", "known_errors": "The search can miss a lower path or minimum. A second one, with other random starts and twice the effort, moved 5 of 58 random cases' barriers by over 0.1 eV: one down by 0.4 eV (53%), and four up by 8 to 14%. Another learned potential led DFT to a barrier over 0.1 eV lower in 2 of 27 (by 4 to 5%), and to such a deeper minimum in 1 of 28 (by 7% of its binding). Cells about twice as large moved 10 barriers by 0.05 eV on average (1.5% of their mean, but 45% of the smallest), and their binding energies by up to 7%, though the cases that depend most on the k-mesh weren't among them. In 4 cases VASP, on the same structures, differed by up to 0.02 eV in the barrier (at most 8%) and up to 0.13 eV in the binding energy (29% of that one).", "definitions": "A minimum counts if the guest has pulled none of the sheet's atoms from its place and lies within 3.3 Å of the defect's axis, or else only where no other was found. A landing is the lowest such one that an atom dropped from that side relaxed into, which can lie within the sheet, or at which the proposed paths stopped at over 2.2 Å from the middle on that side, if the way from there has the same top. A barrier is the path's top over that landing, so it leaves out the energy to get away again afterwards. The binding energy is the free atom's and the empty sheet's, less that of the deepest minimum that counts, which needn't lie on the path. A height is over the sheet's middle plane, as that lies about the atom. The solid metal is hcp Sc.", "empty_sheet": {"cell": "W27Se52", "unstrained_lattice_constant_A": 3.299, "faces_are_alike": true, "widest_straight_channel_radius_to_the_nuclei_A": 1.79, "cell_moment_muB": {"r²SCAN+rVV10": 0.0, "HSE06+rVV10": 0.0, "rev-vdW-DF2": 0.0, "RPBE": 0.0}, "highest_filled_and_lowest_empty_level_from_the_upper_vacuum_eV": {"r²SCAN+rVV10": [-5.39, -4.09], "HSE06+rVV10": [-5.62, -3.93]}, "about": "This is the lowest form that was found from starts near the plain cut. One whose atoms have hopped to other sites could be lower.", "largest_move_as_the_opening_relaxed_A": 0.29}, "free_atom_moment_muB": {"r²SCAN+rVV10": 1.0, "HSE06+rVV10": 1.0, "rev-vdW-DF2": 1.0, "RPBE": 1.0}, "energies": {"barrier_from_above_eV": {"r²SCAN+rVV10": 2.7, "HSE06+rVV10": 2.43, "rev-vdW-DF2": 2.89, "RPBE": 3.07}, "binding_energy_eV": {"r²SCAN+rVV10": 4.28, "HSE06+rVV10": 4.15, "rev-vdW-DF2": 4.07, "RPBE": 3.4}, "top_over_the_free_atom_eV": {"r²SCAN+rVV10": -1.57, "HSE06+rVV10": -1.72, "rev-vdW-DF2": -1.18, "RPBE": -0.33}, "deepest_minimum_over_the_solid_metal_eV": {"r²SCAN+rVV10": -0.08}, "top_over_the_solid_metal_eV": {"r²SCAN+rVV10": 2.62}, "deepest_minimum_over_an_adatom_on_the_perfect_sheet_eV": {"r²SCAN+rVV10": -2.7, "HSE06+rVV10": -2.96, "rev-vdW-DF2": -2.59, "RPBE": -2.49}, "top_over_an_adatom_on_the_perfect_sheet_eV": {"r²SCAN+rVV10": 0.0, "HSE06+rVV10": -0.54, "rev-vdW-DF2": 0.31, "RPBE": 0.58}}, "agreement": {"barrier_from_above": "The 4 functionals span 0.64 eV (24% of r²SCAN+rVV10's value), and agree on the sign.", "binding_energy": "The 4 functionals span 0.88 eV (21% of r²SCAN+rVV10's value), and agree on the sign.", "top_over_the_free_atom": "The 4 functionals span 1.39 eV (89% of r²SCAN+rVV10's value), and agree on the sign."}, "rates": {"about": "log₁₀ of the passages a second of an atom at the upper landing, by Arrhenius's law with an assumed, and not calculated, attempt frequency of 10¹³ per second. It leaves out getting away on the far side, and the atom's leaving by easier ways.", "at_100_C": {"r²SCAN+rVV10": -23.5, "HSE06+rVV10": -19.8, "rev-vdW-DF2": -26.0, "RPBE": -28.5, "spread_in_decades": 8.6}, "at_400_C": {"r²SCAN+rVV10": -7.2, "HSE06+rVV10": -5.2, "rev-vdW-DF2": -8.6, "RPBE": -10.0, "spread_in_decades": 4.8}}, "landing_from_above": {"height_A": 2.15, "nearest_neighbours_A": {"W": [2.72, 2.73, 2.84], "Se": [2.96, 2.97]}, "guest_hirshfeld_moment_muB": 0.44, "guest_bader_charge_e": 1.36, "largest_move_of_a_sheet_atom_A": 0.15, "cell_moment_muB": {"r²SCAN+rVV10": 1.0, "HSE06+rVV10": 1.0, "rev-vdW-DF2": 1.0, "RPBE": 1.0}, "highest_filled_and_lowest_empty_level_from_the_upper_vacuum_eV": {"r²SCAN+rVV10": [-4.49, -3.78], "HSE06+rVV10": [-4.75, -3.6]}}, "top_of_the_path": {"height_A": 0.79, "nearest_neighbours_A": {"W": [2.63, 2.68, 2.9, 3.28], "Se": [2.7, 2.86]}, "guest_hirshfeld_moment_muB": 0.0, "guest_bader_charge_e": 1.43, "sheet_bonds_opened": ["W–W from 2.80 to 4.85 Å", "W–W from 2.80 to 5.03 Å"], "sheet_bonds_made": ["Se–W from 4.40 to 2.65 Å", "Se–W from 4.40 to 2.70 Å"], "largest_move_of_a_sheet_atom_A": 1.85, "cell_moment_muB": {"r²SCAN+rVV10": 1.0, "HSE06+rVV10": 1.0, "rev-vdW-DF2": 1.0, "RPBE": 1.0}, "highest_filled_and_lowest_empty_level_from_the_upper_vacuum_eV": {"r²SCAN+rVV10": [-4.88, -4.29], "HSE06+rVV10": [-5.1, -4.11]}, "energy_of_bending_the_sheet_alone_eV": 4.16}, "path": {"about": "From above to below, in r²SCAN+rVV10, without the finer mesh. Energies count from the landing from above, and the images' include the smearing's entropy.", "steps": [{"minimum_eV": 0.0, "height_A": 2.15, "nearest_neighbours_A": {"W": [2.72, 2.73, 2.84], "Se": [2.96, 2.97]}}, {"hop": "climbed", "top_eV": 2.62, "images_height_A": [2.15, 2.08, 1.94, 1.68, 1.31, 0.79, -0.0], "images_eV": [0.0, 0.3, 0.84, 2.01, 2.04, 2.62, 2.3], "images_cell_moment_muB": [1.0, 1.0, 1.0, 1.0, 1.0, 1.0, 1.0]}, {"minimum_eV": 2.3, "height_A": -0.0, "nearest_neighbours_A": {"W": [2.5, 2.59, 2.92, 3.06], "Se": [2.87, 2.87, 3.03, 3.03]}}, {"hop": "a copy of another by symmetry", "top_eV": 2.62, "images_height_A": [0.0, -0.79, -1.31, -1.68, -1.94, -2.08, -2.15], "images_eV": [2.3, 2.62, 2.04, 2.01, 0.84, 0.3, 0.0], "images_cell_moment_muB": [1.0, 1.0, 1.0, 1.0, 1.0, 1.0, 1.0]}, {"minimum_eV": 0.0, "height_A": -2.15, "nearest_neighbours_A": {"W": [2.72, 2.73, 2.84], "Se": [2.96, 2.97]}}], "crosses_this_far_from_the_axis_A": 1.1, "higher_paths_tops_eV": [3.58]}, "structures": {"about": "Cartesian positions in Å, from r²SCAN+rVV10, of the guest and of 24 of the sheet's atoms about its way.", "cell": [[14.846, 8.572, 0.0], [-14.846, 8.572, 0.0], [0.0, 0.0, 17.0]], "empty": ["W 3.25 -1.87 0.00", "W 1.40 0.81 0.00", "Se 3.16 0.02 1.65", "Se 3.16 0.02 -1.65", "W 4.89 0.95 0.00", "W -1.40 0.81 0.00", "Se -1.59 2.73 1.65", "Se -1.59 2.73 -1.65", "W 0.00 3.75 0.00", "Se 1.59 2.73 1.65", "Se 1.59 2.73 -1.65", "W 3.27 3.76 0.00", "Se 4.93 2.85 1.66", "Se 4.93 2.85 -1.66", "W -1.62 -4.71 0.00", "W -3.25 -1.87 0.00", "Se -1.56 -2.74 1.65", "Se -1.56 -2.74 -1.65", "W 1.62 -4.71 0.00", "W 0.00 -1.62 0.00", "Se 1.56 -2.74 1.65", "Se 1.56 -2.74 -1.65", "Se -3.16 0.02 1.65", "Se -3.16 0.02 -1.65"], "landing_from_above": ["Sc 0.24 -0.12 2.14", "W 3.25 -1.87 -0.01", "W 1.47 0.92 -0.05", "Se 3.16 0.02 1.66", "Se 3.21 0.00 -1.68", "W 4.89 0.96 0.00", "W -1.40 0.79 0.01", "Se -1.56 2.73 1.66", "Se -1.58 2.75 -1.66", "W 0.02 3.78 -0.01", "Se 1.61 2.78 1.66", "Se 1.61 2.83 -1.70", "W 3.28 3.78 -0.01", "Se 4.93 2.86 1.66", "Se 4.94 2.85 -1.67", "W -1.63 -4.73 -0.01", "W -3.27 -1.91 -0.01", "Se -1.60 -2.78 1.66", "Se -1.64 -2.81 -1.70", "W 1.61 -4.71 0.00", "W -0.08 -1.73 -0.05", "Se 1.56 -2.74 1.66", "Se 1.60 -2.77 -1.68", "Se -3.16 -0.02 1.66", "Se -3.18 -0.01 -1.66"], "top_of_the_path": ["Sc 1.03 0.12 0.82", "W 3.42 -2.00 0.07", "W 2.98 1.77 0.04", "Se 3.55 -0.09 1.77", "Se 3.33 -0.09 -1.59", "W 5.28 0.71 0.01", "W -1.71 0.56 0.00", "Se -1.59 2.59 1.63", "Se -1.56 2.59 -1.62", "W -0.02 3.76 0.02", "Se 1.65 3.02 1.77", "Se 1.68 3.01 -1.68", "W 3.22 4.27 0.00", "Se 4.86 2.83 1.59", "Se 4.85 2.81 -1.60", "W -1.74 -4.76 -0.02", "W -3.44 -1.98 -0.02", "Se -1.85 -2.90 1.74", "Se -1.83 -2.88 -1.78", "W 1.55 -4.63 0.02", "W -0.50 -1.86 -0.01", "Se 1.44 -2.59 1.66", "Se 1.47 -2.60 -1.54", "Se -3.36 -0.11 1.69", "Se -3.34 -0.11 -1.73"]}, "run_times": ["relaxation with r²SCAN+rVV10 in our DFT code (3 atoms): 8 s on 8 vCPUs (AMD EPYC).", "starting structures, relaxed by the learned potential PET-MAD-S 1.6 (79 atoms): 44 s on 4 vCPUs (AMD EPYC).", "r²SCAN+rVV10 relaxations in our DFT code, with searches for lower electronic states, 20 runs (79 to 80 atoms): 139 to 830 s each on 16 vCPUs (AMD EPYC).", "a search for resting places and paths, by the learned potential PET-MAD-S 1.6 (80 atoms): 1,309 s on 8 vCPUs (AMD EPYC).", "r²SCAN+rVV10 climbing elastic band in our DFT code, with a search for lower electronic states at its top, 3 runs (80 atoms): 2,218 to 2,994 s each on 16 vCPUs (AMD EPYC).", "single points in our DFT code, with searches for lower electronic states, by r²SCAN+rVV10, rev-vdW-DF2, RPBE, 4 runs (1 to 80 atoms): 42 to 1,145 s each on 16 vCPUs (AMD EPYC).", "HSE06+rVV10 single point in our DFT code, started from r²SCAN+rVV10's, with searches for lower electronic states, 4 runs (1 to 80 atoms): 17 to 66 s each on one H200.", "single points in our DFT code, with searches for lower electronic states, by r²SCAN+rVV10 (79 atoms): 189 s on 16 vCPUs (AMD EPYC).", "r²SCAN+rVV10 relaxation of the solid metal in our DFT code (2 atoms): 19 s on 8 vCPUs (AMD EPYC)."]}